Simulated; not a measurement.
{"material": "amorphous Ge₅Se₉₅", "family": "infrared chalcogenide glasses", "design": {"base": "Se", "second": "Ge", "second_percent": 5, "third": null, "third_percent": 0, "fourth": null, "fourth_percent": 0}, "nominal_atomic_percent": {"Ge": 5.0, "Se": 95.0}, "method": "One cell of this glass, which learned potentials quenched from the melt and DFT then relaxed. One cell's values scatter about the glass's. The melts were cooled under a load, which was chosen to bring six trial glasses near their measured densities. So fast a quench leaves more disorder than a real glass has, and the composition may really crystallise or unmix. VASP then calculated the cells in r²SCAN+rVV10 at one k-point, without spin. A cell counts as relaxed if no force is over 0.15 eV/Å. A learned potential proposes how the ions follow a strain or a field, and directions in which it slides are pinned. That can leave one cell's modulus a fifth too high. The moduli are Voigt's averages, an upper bound. Neighbours are counted within 0.4 Å of the sum of their covalent radii but not across four-membered rings, and their means are over the atoms. The mean bond length averages each kind of bond's median. The formation energy is from the elements' crystals and molecules, whose runs had their own cutoff and k-meshes, with no correction. The electrons' responses are plain r²SCAN's. The spectrum is of independent electrons on a finer mesh, with the empty bands raised by HSE06's shift. Tauc's line is fitted where α is 100,000 to 400,000 per cm. The index is at 1550 nm, from that spectrum alone. The index leaves out the defects' absorption, below the Tauc gap or under 0.25 eV in r²SCAN. A nearly gapless cell's index can be a fifth from the others'.", "check_against_measurements": {"summary": "Against measurements on chalcogenide films and glasses, this method's mean error, and its root-mean-square error in a change, were: density 3% low and 4% (32 cases, and 1 with no value); Young's modulus 14% low and 20% (32 cases); index 7% high and 11% (18 cases); dielectric constant κ 4% high and 24% (8 cases, and 2 with no value); Tauc gap 22% low and 29% (27 cases). Over amorphous materials of all sorts, they were 1% high and 2% for 50 bond lengths, and 1% high and 13% for 53 coordination numbers. Between like materials the Tauc gap did no better than predicting no change. There were too few cases to judge dielectric constant κ. No formation energy or thermal conductivity was compared.", "properties": {"density": {"bar": "met", "least_change_taken_as_resolved": "10%"}, "Young's modulus": {"bar": "missed, with an error in a change of 20%, against a bar of 13% and 44% for predicting no change", "least_change_taken_as_resolved": "22%"}, "refractive index": {"bar": "missed, with an error in a change of 11%, against a bar of 3.5% and 22% for predicting no change", "least_change_taken_as_resolved": "13%"}, "mean bond length": {"bar": "missed, with an error in a change of 2.7% among films, against a bar of 2% and 22% for predicting no change", "least_change_taken_as_resolved": "4%"}, "mean coordination number": {"bar": "missed, with an error in a change of 13% (15% among films), against a bar of 10% and 69% for predicting no change", "least_change_taken_as_resolved": "17%"}}, "failed": {"Tauc gap, between like materials": "an error in a change of 29%, against a bar of 9% and 24% for predicting no change"}}, "atoms_in_the_cell": {"Ge": 5, "Se": 95}, "density_g_per_cm3": 4.219, "youngs_modulus_gpa": 11.545, "mean_coordination": 2.1, "mean_bond_length_angstrom": 2.366, "formation_energy_ev_per_atom": 0.055, "static_dielectric_constant": 9.989, "refractive_index": 2.68, "tauc_gap_ev": 1.349, "bulk_modulus_gpa": 10.018, "shear_modulus_gpa": 4.414, "electronic_dielectric_constant": 7.09, "hse06_gap_between_levels_at_gamma_ev": 1.747, "failures": [], "structure_from_the_learned_potential": {"cubic_cell_side_angstrom": 14.675, "positions_angstrom": {"Ge": [[4.147, 8.144, 4.372], [8.721, 11.534, 4.188], [7.344, 14.613, 3.258], [0.776, 10.741, 12.953], [1.698, 14.019, 12.759]], "Se": [[1.21, 1.138, 2.528], [7.987, 2.748, 1.036], [14.328, 5.168, 2.96], [6.755, 1.913, 12.045], [6.765, 5.254, 13.154], [10.505, 6.572, 3.22], [4.863, 2.289, 2.657], [11.66, 10.01, 11.246], [8.091, 9.833, 13.258], [9.008, 7.257, 1.369], [10.274, 3.227, 1.209], [5.331, 9.712, 8.549], [12.72, 2.811, 8.254], [10.639, 13.766, 10.771], [12.279, 1.301, 13.424], [9.966, 8.585, 5.66], [13.353, 5.059, 8.436], [9.829, 1.253, 10.204], [3.934, 10.391, 4.178], [3.795, 1.609, 14.184], [2.217, 13.296, 5.482], [13.25, 11.199, 10.098], [9.032, 6.026, 13.169], [0.656, 1.022, 9.751], [1.441, 4.214, 4.085], [1.798, 3.801, 7.506], [3.071, 10.764, 13.614], [2.002, 9.185, 7.153], [6.304, 5.811, 2.552], [4.543, 2.501, 12.06], [6.727, 14.468, 10.91], [1.909, 5.416, 13.945], [11.516, 14.596, 2.118], [13.175, 1.005, 0.869], [13.772, 12.04, 3.517], [3.432, 0.384, 2.589], [0.466, 12.111, 6.442], [14.187, 5.096, 14.016], [3.32, 14.403, 7.236], [10.835, 12.838, 8.651], [10.374, 3.289, 4.751], [11.138, 3.407, 13.726], [9.236, 7.553, 9.856], [2.213, 6.108, 11.677], [10.77, 10.314, 4.253], [0.703, 10.286, 10.611], [13.075, 5.997, 4.917], [11.775, 2.501, 10.427], [14.483, 8.78, 13.887], [9.707, 5.534, 10.977], [0.676, 2.046, 4.601], [9.173, 2.258, 6.437], [2.95, 6.867, 2.671], [11.731, 6.335, 7.366], [1.661, 9.812, 2.483], [9.042, 5.273, 4.476], [1.177, 12.144, 2.474], [13.324, 13.65, 6.128], [12.121, 12.345, 1.847], [7.54, 11.466, 2.129], [3.85, 8.866, 10.145], [7.247, 10.659, 5.884], [5.133, 8.495, 12.065], [5.842, 12.747, 3.151], [14.449, 12.822, 13.445], [12.741, 14.253, 8.265], [9.117, 3.833, 8.245], [5.627, 11.999, 9.16], [5.811, 5.676, 7.939], [6.549, 11.526, 13.529], [2.201, 14.076, 10.426], [5.028, 4.847, 5.869], [14.495, 8.375, 7.255], [4.718, 6.8, 1.124], [7.763, 0.436, 0.942], [3.813, 2.966, 6.559], [3.582, 13.076, 13.893], [1.522, 1.559, 13.639], [11.373, 8.33, 9.397], [8.998, 9.966, 7.306], [5.397, 13.302, 7.24], [7.948, 12.995, 12.159], [9.205, 13.85, 4.554], [10.776, 8.41, 0.326], [6.849, 3.783, 8.808], [1.788, 3.122, 9.741], [5.874, 6.318, 11.317], [13.674, 4.955, 11.742], [14.206, 9.181, 1.498], [9.882, 10.536, 0.077], [6.505, 7.592, 4.101], [3.238, 7.282, 6.446], [6.331, 1.772, 4.405], [13.844, 8.232, 4.993], [0.117, 6.945, 11.125]]}}, "structure_relaxed_by_dft": {"cubic_cell_side_angstrom": 14.574, "positions_angstrom": {"Ge": [[3.462, 7.847, 4.264], [8.72, 11.377, 4.051], [7.284, 14.413, 3.045], [1.015, 10.709, 12.762], [1.69, 13.999, 12.755]], "Se": [[1.321, 0.907, 2.508], [7.601, 2.621, 0.691], [14.171, 5.367, 2.248], [6.274, 1.784, 12.32], [7.142, 5.71, 13.398], [10.727, 6.517, 3.189], [4.727, 2.321, 2.73], [11.736, 9.393, 11.136], [8.431, 10.151, 12.882], [9.218, 7.64, 1.511], [9.616, 3.687, 1.186], [5.186, 9.403, 8.279], [12.56, 2.41, 8.461], [11.04, 13.355, 11.213], [11.954, 1.456, 14.058], [10.095, 8.507, 5.506], [13.278, 4.679, 8.432], [10.218, 0.992, 11.219], [2.351, 9.981, 4.422], [3.177, 1.982, 14.449], [1.618, 13.561, 6.002], [13.195, 10.917, 10.183], [9.427, 6.392, 12.948], [0.753, 0.671, 9.624], [1.454, 4.314, 3.203], [1.872, 3.43, 7.444], [3.378, 11.087, 13.083], [1.737, 8.873, 7.072], [6.083, 6.163, 2.541], [4.435, 3.095, 12.754], [5.707, 14.514, 10.833], [1.861, 5.416, 13.74], [11.69, 0.349, 2.868], [13.011, 1.807, 1.562], [14.22, 12.253, 3.662], [3.461, 0.383, 3.352], [0.366, 12.165, 7.556], [14.043, 4.984, 13.835], [3.338, 14.236, 7.396], [10.198, 12.57, 9.165], [10.299, 3.191, 4.618], [10.891, 3.592, 13.813], [9.232, 7.264, 9.451], [2.147, 6.054, 11.496], [10.852, 10.307, 4.158], [0.836, 10.128, 10.442], [12.95, 5.435, 4.831], [12.239, 2.099, 10.816], [0.236, 8.724, 13.884], [9.755, 5.44, 10.86], [0.541, 2.355, 4.195], [9.088, 2.126, 6.262], [2.659, 6.957, 2.143], [11.852, 5.763, 6.969], [2.21, 10.231, 1.981], [9.099, 5.299, 4.38], [1.541, 12.657, 2.338], [12.809, 12.045, 6.608], [12.379, 12.77, 2.262], [7.517, 11.205, 2.01], [3.858, 8.65, 10.073], [7.31, 10.526, 5.786], [5.354, 8.446, 11.846], [5.762, 12.561, 2.862], [14.382, 12.642, 13.331], [11.433, 13.715, 7.533], [9.197, 3.331, 8.308], [5.706, 11.652, 8.843], [6.177, 5.606, 7.662], [7.009, 11.902, 13.246], [2.351, 13.766, 10.475], [5.029, 4.659, 5.747], [13.959, 8.731, 6.43], [4.69, 7.031, 0.888], [7.952, 0.309, 0.796], [3.985, 2.748, 6.56], [3.501, 13.232, 14.116], [1.123, 1.641, 13.356], [11.348, 8.153, 9.098], [9.089, 9.841, 7.193], [5.229, 12.895, 6.922], [7.629, 13.404, 11.397], [9.042, 13.702, 4.5], [11.056, 8.615, 0.335], [6.908, 3.682, 8.72], [1.789, 2.818, 9.688], [6.072, 6.176, 11.432], [13.5, 4.977, 11.512], [14.517, 9.623, 1.432], [10.292, 10.73, 14.411], [5.887, 7.95, 4.087], [2.734, 6.877, 6.359], [6.433, 1.737, 4.218], [14.062, 7.573, 4.417], [0.058, 7.012, 11.013]]}}, "run_times": ["melt and quench on a learned NEP in LAMMPS, and an anneal on PET-MAD-S 1.6, 6 runs (100 atoms): 659 to 1,454 s each on 4 vCPUs (AMD EPYC, Intel Xeon).", "r²SCAN+rVV10 relaxation in VASP, 6 runs (100 atoms): 532 to 2,334 s each on 16 vCPUs (AMD EPYC, Intel Xeon).", "r²SCAN response to a field in VASP, 4 runs (100 atoms): 1,470 to 2,421 s each on 16 vCPUs (AMD EPYC, Intel Xeon).", "r²SCAN+rVV10 force constants in VASP, 4 runs (100 atoms): 501 to 752 s each on 16 vCPUs (AMD EPYC).", "r²SCAN+rVV10 elastic constants in VASP, 6 runs (100 atoms): 792 to 1,431 s each on 16 vCPUs (AMD EPYC, Intel Xeon).", "HSE06 levels in VASP, 4 runs (100 atoms): 128 to 249 s each on 16 vCPUs (AMD EPYC).", "r²SCAN optical spectrum in VASP, 4 runs (100 atoms): 661 to 989 s each on 16 vCPUs (AMD EPYC)."]}